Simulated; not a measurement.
{"formula": "NaGeAs3", "space_group": "P2_1/m", "property": "Bader charges", "method": {"name": "r²SCAN+rVV10, with Bader's analysis of the density", "program": "our DFT code", "known_error": "In our tests on over 100 crystals, our DFT code's and VASP's mean charges of an element differed by 0.01 e in the median, and by about 0.3 e at most, in perchlorates, where our DFT code's match a calculation with all the electrons."}, "notes": ["Sites are numbered by element in the order of the structure's list, and are given only where an element's atoms differ by 0.05 e or more.", "A Bader charge is not an oxidation state: in a salt it's usually smaller, and in an alloy it also counts how the atoms share the space.", "Our own script averages the atoms' charges, and gives any maximum of the density on a bond between two like atoms of a non-metal or metalloid to those atoms."], "caution": "The crystal's structure or ground state is in some doubt; see the notes after the results.", "values": {"mean_charges_e": {"Na": 0.83, "Ge": 0.16, "As": -0.33}, "charges_of_unlike_sites_e": {"As1": -0.28, "As2": -0.36}, "mean_basin_volumes_Å3": {"Na": 9.9, "Ge": 26.2, "As": 28.2}}, "structure": {"cell": {"a": 5.061, "b": 7.374, "c": 6.669, "beta": 104.13}, "sites": [["Na", "2e", 0.0211, 0.25, 0.0154], ["Ge", "2e", 0.4945, 0.25, 0.6969], ["As", "2e", 0.5395, 0.25, 0.3323], ["As", "4f", 0.1507, 0.002, 0.6757]], "relaxed_in": "r²SCAN+rVV10", "starting_structure": "a calculated one from the Alexandria database"}, "ground_state": {"method": "r²SCAN+rVV10", "program": "our DFT code", "energy_above_hull_meV_per_atom": 29, "magnetic_order": "none"}, "notes_on_the_results": {"notes": ["The remaining notes are on the crystal's structure and ground state.", "In r²SCAN+rVV10, a gap as narrow as this crystal's is often half the real one, or less."]}, "run_times": {"this_property": ["Our DFT code, r²SCAN+rVV10 single point with Bader charges (10 atoms, 168 k-points): 13 s on 16 vCPUs (Intel Xeon)."]}}